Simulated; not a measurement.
{"property": "capture of carriers at a defect's level", "host": "silicon", "formula": "Si", "space_group": "Fd-3m", "defect": "Bi on a site of Si next to S on a site of Si", "symbol": "Bi_Si–S_Si", "level": "(+1/0)", "series": ["Capture at the levels of Bi_Si–S_Si in silicon", "Capture at the (+1/0) level of Bi_Si in silicon, alone and with a neighbouring defect", "Capture at the (+1/0) level of S_Si in silicon, alone and with a neighbouring defect"], "method": "Every value is calculated by DFT, and not measured, in our plane-wave PAW DFT code. Each is under its method's name: the screened hybrid HSE06; DD-r²SCAN, which is r²SCAN with a share of 1/ε∞ = 0.089 of unscreened exact exchange; the middle-range hybrid HISS; or plain r²SCAN, whose gap is too narrow. The cell has 216 sites, on r²SCAN's lattice, with a shifted 2×2×2 k-mesh and smooth cutoffs centred on 300 eV (HSE06 and HISS) and 330 eV (DD-r²SCAN and r²SCAN). Each charge's start came from a search of many sites, shapes and spins in r²SCAN and HSE06, on an earlier build. HSE06 relaxed those starts. To find two states that a downhill path joins, one charge's structure is then given the other charge and relaxed. Each method relaxed both states at those spins, and followed each along the line through the minima, with closed shells kept unpolarised. Lower electronic states were searched for at both minima's structures, and not at the other points. The points take a looser SCF tolerance than the default, which moved a test's energy by under 0.2 meV. Where the carrier leaves its orbital on the defect, the difference of the two curves is extended as a straight line. Levels have Kumagai and Oba's correction (Phys. Rev. B 89, 195205), and count from that method's own band edges. Cross-sections follow Alkauskas, Yan and Van de Walle (Phys. Rev. B 90, 075202), on each method's anharmonic curves. All take HSE06's electron–phonon coupling with the bands within 26 meV of the edge, uncorrected for the cell's charge, and a point charge's Sommerfeld factor at HSE06's harmonic mean mass. That analysis is by our own code. There is no spin–orbit coupling, dispersion term, vibrational entropy or narrowing of the gap by vibrations.", "lab_check": {"result": "This kind missed most of the marks that were set before it was compared with measurements. Only its levels passed. The figures are HSE06's, mostly for Si, Ge and GaN, and no gate oxide or silicon nitride was checked.", "levels": "Passed in HSE06 and DD-r²SCAN, and missed in the other two. 55 of 57 were found, and missed by 0.13 eV on average (10% of the gap), and by up to 0.67. DD-r²SCAN's missed by 0.13, HISS's by 0.18 and r²SCAN's by 0.28. Differences within a host missed by 0.14 eV, which is 90% of their mean size, though those over 0.2 eV had the right sign in 93% of pairs. The only three in oxides (Ga₂O₃ and ZnO) were all about 0.4 eV too shallow (34 to 71% of their depth). HSE06's gaps of GaN and AlN are 8% too narrow, and the other hybrids' 5 to 16% too wide. Oxides' gaps may be further off.", "relaxation_energies": "Missed. 20 were too large by 0.17 eV on average (53% of the measured mean), as an offset and not a factor, and the other hybrids' were larger still. In GaN about 0.07 eV of that comes from how the measured ones are defined. Changes within a host were good to 28%, and those over 0.1 eV had the right sign in 96% of pairs. Ten phonon energies were 37% too low, largely as they leave out the ions beyond the cell.", "light": "Missed. All 16 energies were too low, by 0.45 eV on average (17%; DD-r²SCAN's missed by 12% and HISS's by 11%) and by up to 1.3 in ZnO, though changes over 0.2 eV within a host all had the right sign. Ten widths in GaN were within 11% on average, but their order was unreliable.", "cross_sections": "Missed badly. 30 of 44 got a value. The 16 that release under three times their relaxation energy were off by a median factor of 10, and by up to 10⁵. The other 14 were off by a median factor of about 6,000, and by up to 10¹⁰ or more, nearly all too low, as were all 7 at attractive centres.", "barriers": "Missed. The cross-sections' own had a value for only 11, which missed by 0.02 eV on average, or as much as their size. Of the 16 classical barriers on the curves, 8 were under 0.1 eV, and the rest were 0.12 to 2.3 eV. So a high barrier or a small cross-section here doesn't show that the real capture is slow."}, "known_error": "A random sample, of 69 levels of 25 defects, was repeated in HSE06 in a cell about twice as large, at one k-point. In gaps over 2 eV the levels moved by 0.3% of the gap on average, the relaxation energies by 1.5% of their mean and the barriers by 5% of theirs. In narrower gaps those were 1.3%, 7% and 27%, the last mostly in a few cases. Cross-sections typically moved under twofold, but at worst by over 10⁵ (in Ge). By the later, fuller set of those repeats, about one in nine distances between the minima, and one in seven Huang–Rhys factors, moved by 10% or more. Searching 26 crossings in all coordinates changed their barriers by about 20% of their mean, and lowered 5 by over 0.1 eV. In a small cell, VASP's HSE06 repeated 172 sums of the two relaxation energies to 0.3% of their mean in the wider gaps, and to 0.5% in the narrower. In one more it ended in another electronic state, and was 55% higher. A barrier that rests on an extended curve is rough. Searching 61 defects again, with three times the random moves, found a lower state at 7 of their 183 stable charges (4%).", "definitions": "Q is the mass-weighted distance along the straight line from the higher charge's minimum (x = 0) to the lower's (x = 1). A charge's relaxation energy is its energy at the other's structure above its own minimum. Its phonon energy is from the cell's curvature along Q about that minimum, and its Huang–Rhys factor counts the phonons in its relaxation. A barrier on the curves is the least classical energy at which the two states meet, with the carrier at its band's edge. Tunnelling or a crossing off the line can make a real activation energy far lower, and a repulsive centre's field adds to it. Marcus's is (released − λ)²/4λ, for the mean relaxation energy λ, where the two are within twofold. A capture is inverted if it releases more than the final charge's relaxation energy. Light's energies are vertical ones, between the level and that band's edge. They're given where they lie in the gap and both charges keep the carrier on the defect, and don't show that it glows. A width is at half height, for a Gaussian. It takes one vibration along the line for all those in the cell, and so is narrower than they would give wherever soft and stiff ones both take part. A cross-section is for direct capture by many phonons alone, into one final structure, and is the coefficient over √(3kT/m), with the density-of-states mass. It leaves out capture through excited or hydrogen-like states, other vibrations, Auger capture and light, so a real one can be far larger. The carrier is taken to be in its band, though many oxides trap holes by themselves. A host's atom between the sites, with an empty site beside it, has sometimes just swung aside by about 1 Å, with its bonds whole. A small v is a vacancy.", "notes_with_values_in_HSE06_unless_they_name_another_method": ["Some of these results are doubtful; see the notes after them."], "band_gap_eV": {"HSE06": 1.14, "DD-r²SCAN": 1.15, "HISS": 1.42, "r²SCAN": 0.77}, "level_above_valence_band_eV": {"HSE06": 1.04, "DD-r²SCAN": 0.97, "HISS": 1.33, "r²SCAN": 0.69}, "distance_between_the_minima_u½Å": {"HSE06": 0.57, "DD-r²SCAN": 0.61, "HISS": 0.53, "r²SCAN": 0.55}, "longest_move_of_an_atom_Å": {"HSE06": 0.06, "DD-r²SCAN": 0.06, "HISS": 0.05, "r²SCAN": 0.06}, "states": [{"charge": 1, "net_spin_μB": 0, "structure_in_HSE06": "One Bi lies on a 4-fold site of Si, with 3 Si at 2.62 Å and 1 S at 3.18 Å. One S lies between the sites, with 3 Si at 2.29 Å. A 4-fold site of Si is empty, 2.11 Å from the Bi and 1.07 Å from the S. Those two atoms are 3.18 Å apart.", "relaxation_energy_eV": {"HSE06": 0.04, "DD-r²SCAN": 0.04, "HISS": 0.03, "r²SCAN": 0.03}, "phonon_energy_meV": {"HSE06": 30, "DD-r²SCAN": 31, "HISS": 32, "r²SCAN": 30}, "Huang_Rhys_factor": {"HSE06": 1.2, "DD-r²SCAN": 1.4, "HISS": 1.1, "r²SCAN": 1.1}}, {"charge": 0, "net_spin_μB": 1, "structure_in_HSE06": "One Bi lies on a 4-fold site of Si, with 3 Si at 2.62 Å and 1 S at 3.11 Å. One S lies between the sites, with 3 Si at 2.32 Å. A 4-fold site of Si is empty, 2.11 Å from the Bi and 1.01 Å from the S. Those two atoms are 3.11 Å apart.", "relaxation_energy_eV": {"HSE06": 0.03, "DD-r²SCAN": 0.04, "HISS": 0.03, "r²SCAN": 0.03}, "phonon_energy_meV": {"HSE06": 29, "DD-r²SCAN": 29, "HISS": 30, "r²SCAN": 28}, "Huang_Rhys_factor": {"HSE06": 1.1, "DD-r²SCAN": 1.3, "HISS": 0.97, "r²SCAN": 0.99}}], "electron_capture": {"reaction": "Bi_Si–S_Si(+1) + e⁻ → Bi_Si–S_Si(0)", "centre": "attractive", "energy_released_eV": {"HSE06": 0.1, "DD-r²SCAN": 0.18, "HISS": 0.08, "r²SCAN": 0.08}, "barrier_rests_on_an_extended_curve_in": "HSE06, DD-r²SCAN, HISS and r²SCAN", "barrier_on_the_curves_eV": {"HSE06": 0.04, "DD-r²SCAN": 0.15, "HISS": 0.03, "r²SCAN": 0.03}, "Marcus's_barrier_eV": {"HSE06": 0.03, "DD-r²SCAN": 0.12, "HISS": 0.02, "r²SCAN": 0.02}, "emitted_light_eV": {"HSE06": 0.06, "DD-r²SCAN": 0.14, "HISS": 0.05, "r²SCAN": 0.05}, "its_width_at_0_K_eV": {"DD-r²SCAN": 0.07}, "absorbed_light_that_frees_the_carrier_eV": {"HSE06": 0.13, "DD-r²SCAN": 0.22, "HISS": 0.12, "r²SCAN": 0.11}, "doubts_on_the_cross_section": "In HSE06 the capture releases over three times its relaxation energy, where one vibration gives far too little, and other routes usually take over.", "direct_multiphonon_cross_section_at_300_K_cm²": {"HSE06": 2.5e-14, "DD-r²SCAN": 7.2e-15, "HISS": 2.2e-14, "r²SCAN": 2.7e-14}, "its_range_among_the_hybrids_in_decades": 0.5, "in_HSE06": {"coupling_eV_per_u½Å": 0.046, "coupling_taken_at": "Bi_Si–S_Si(+1)", "Sommerfeld_factor_at_300_K": 7.4, "coefficient_at_300_K_cm³_per_s": 5.2e-07, "cross_section_cm²": {"150 K": 3.7e-14, "450 K": 2e-14}, "its_activation_energy_near_300_K_eV": -0.01}}, "hole_capture": {"reaction": "Bi_Si–S_Si(0) + h⁺ → Bi_Si–S_Si(+1)", "centre": "neutral", "energy_released_eV": {"HSE06": 1.04, "DD-r²SCAN": 0.97, "HISS": 1.33, "r²SCAN": 0.69}, "barrier_rests_on_an_extended_curve_in": "HSE06, DD-r²SCAN, HISS and r²SCAN", "barrier_on_the_curves_eV": {"HSE06": "over 2.5", "DD-r²SCAN": "over 2.5", "HISS": "over 2.5", "r²SCAN": "over 2.5"}, "Marcus's_barrier_eV": {"HSE06": "over 2.5", "DD-r²SCAN": "over 2.5", "HISS": "over 2.5", "r²SCAN": "over 2.5"}, "emitted_light_eV": {"HSE06": 1.01, "DD-r²SCAN": 0.93, "HISS": 1.3, "r²SCAN": 0.66}, "its_width_at_0_K_eV": {"HSE06": 0.08, "DD-r²SCAN": 0.09, "HISS": 0.08, "r²SCAN": 0.08}, "absorbed_light_that_frees_the_carrier_eV": {"HSE06": 1.07, "DD-r²SCAN": 1.01, "HISS": 1.36, "r²SCAN": 0.72}, "doubts_on_the_cross_section": "In HSE06 the capture releases over three times its relaxation energy, where one vibration gives far too little, and other routes usually take over.", "direct_multiphonon_cross_section_at_300_K_cm²": {"HSE06": "under 1e-24", "DD-r²SCAN": "under 1e-24", "HISS": "under 1e-24", "r²SCAN": "under 1e-24"}, "in_HSE06": {"coupling_eV_per_u½Å": 0.0042, "coupling_taken_at": "Bi_Si–S_Si(+1)", "Sommerfeld_factor_at_300_K": 1.0}}, "agreement_between_methods": {"the_level_lies": {"in the gap's upper half": "HSE06, DD-r²SCAN, HISS and r²SCAN"}, "the_lower_barrier_on_the_curves_is": {"the electron's": "HSE06, DD-r²SCAN, HISS and r²SCAN"}, "the_electron's_capture_is": {"inverted": "HSE06, DD-r²SCAN, HISS and r²SCAN"}, "the_hole's_capture_is": {"inverted": "HSE06, DD-r²SCAN, HISS and r²SCAN"}, "range_of_λ_among_the_hybrids_as_percent_of_its_mean": 22}, "atoms_in_HSE06": {"orbital_that_takes_the_carrier": "By Löwdin's projections at x = 0.5 and one k-point, which can make like atoms differ, it has 11% on Si1 (mostly p), 11% on Si2 (mostly p), 9% on Si3 (mostly p) and 7% on S1 (mostly s), and 23% on the half of the atoms that is furthest from the defect.", "bonds_and_near_distances_that_change_most_Å_from_+1_to_0": ["Bi1–S1 3.176 → 3.115", "Si1–S1 2.295 → 2.323", "Si3–S1 2.295 → 2.322", "Si2–S1 2.295 → 2.320", "Si1–Si8 2.372 → 2.354", "Si3–Si7 2.372 → 2.354"], "columns": "atom | place at x = 0, in Å from the defect's middle | move to x = 1, in Å | moments at x = 0 and 1, in μB", "nearest_atoms": ["Bi1 | -1.02 1.02 1.02 | 0.00 0.00 0.00 | 0.00 0.01", "S1 | 0.82 -0.82 -0.82 | -0.03 0.03 0.04 | 0.00 0.05", "Si1 | 1.66 1.14 -1.66 | 0.01 0.03 -0.01 | 0.00 0.09", "Si2 | -1.14 -1.66 -1.66 | -0.02 -0.01 -0.01 | 0.00 0.09", "Si3 | 1.66 -1.66 1.14 | 0.01 -0.01 0.03 | 0.00 0.09", "Si4 | -2.65 -0.24 2.65 | 0.00 -0.01 0.00 | 0.00 0.00", "Si5 | -2.65 2.65 -0.24 | 0.00 0.00 -0.01 | 0.00 0.00", "Si6 | 0.24 2.65 2.65 | 0.01 0.00 0.00 | 0.00 0.00", "Si7 | 0.16 -2.90 2.50 | 0.01 0.00 0.00 | 0.00 0.02", "Si8 | 0.16 2.50 -2.90 | 0.01 0.00 0.00 | 0.00 0.02"]}, "curves_in_HSE06": {"columns": "x | Q in u½Å | the cell's energy in eV above its own minimum, of Bi_Si–S_Si(+1) | of Bi_Si–S_Si(0). Brackets mark a point that the curve leaves out, as one charge's electrons are changing their state there or before it, and a dash one that wasn't obtained.", "points": ["-8.71 | -4.99 | 2.585 | –", "-6.32 | -3.61 | 1.391 | –", "-4.09 | -2.34 | 0.595 | (0.747)", "-1.96 | -1.12 | 0.138 | (0.260)", "0.00 | 0.00 | 0.000 | 0.031", "0.25 | 0.14 | 0.002 | 0.018", "0.50 | 0.29 | 0.009 | 0.008", "0.75 | 0.43 | 0.021 | 0.002", "1.00 | 0.57 | 0.037 | 0.000", "3.08 | 1.77 | 0.350 | 0.149", "5.15 | 2.95 | 0.981 | 0.612", "7.22 | 4.13 | (1.915) | 1.401", "9.44 | 5.40 | (3.050) | 2.521"]}, "host_crystal": {"primitive_cell_Å": ["0.0000 2.7221 -2.7221", "-2.7221 -2.7221 0.0000", "0.0000 2.7221 2.7221"], "supercell_matrix": [[-3, -6, -3], [-3, 0, 3], [-3, 0, -3]], "nearest_image_Å": 16.3, "means_over_directions_in_HSE06": {"optical_permittivity": 11.22, "static_permittivity": 11.2}, "masses_of_one_band_and_valley_in_HSE06": {"electron": {"density_of_states": 0.32, "harmonic_mean": 0.26}, "hole": {"density_of_states": 0.57, "harmonic_mean": 0.22}}}, "notes_on_the_results": {"notes_with_values_in_HSE06_unless_they_name_another_method": ["In Bi_Si–S_Si(+1), S has left its site.", "In Bi_Si–S_Si(0), S has left its site.", "In r²SCAN the carrier's orbital reaches across much of the cell, so its values may depend on the cell's size."]}, "run_times": ["HSE06 relaxation and search for lower electronic states in our DFT code, 3 runs (216 atoms): 27 to 36 s each on one H100.", "HSE06 in our DFT code: both charges' relaxations, the points of both curves, and the searches for lower electronic states (216 atoms): 342 s on one H100.", "HSE06 relaxation of the perfect supercell, and band edges in the primitive cell, in our DFT code (216 atoms): 23 s on one H200.", "HSE06 electron–phonon couplings with the band edges in our DFT code (216 atoms): 239 s on one H100.", "DD-r²SCAN in our DFT code: both charges' relaxations, the points of both curves, and the searches for lower electronic states (216 atoms): 393 s on one H100.", "DD-r²SCAN relaxation of the perfect supercell, and band edges in the primitive cell, in our DFT code (216 atoms): 18 s on one H200.", "HISS in our DFT code: both charges' relaxations, the points of both curves, and the searches for lower electronic states (216 atoms): 311 s on one H100.", "HISS relaxation of the perfect supercell, and band edges in the primitive cell, in our DFT code (216 atoms): 29 s on one H100.", "r²SCAN in our DFT code: both charges' relaxations, the points of both curves, and the searches for lower electronic states (216 atoms): 2,412 s on 32 vCPUs (AMD EPYC 9755).", "r²SCAN relaxation of the perfect supercell, and band edges in the primitive cell, in our DFT code (216 atoms): 31 s on 32 vCPUs (AMD EPYC)."]}